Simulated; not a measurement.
{"formula": "MgB2C2", "space_group": "Cmce", "property": "point defect", "of": {"defect": "interstitial H"}, "method": {"name": "DD-RSH-CAM supercell at one k-point, with the atoms held where r²SCAN left them after a search in PBEsol, and corrected for its size", "program": "VASP 6.6.1, with our DFT code for the band gap and the permittivities, our DFT code for the step to the valence-band top, and pydefect 0.10.1 for the correction", "known_error": "Hydrogen's levels were 0.13 eV from measured ones on average in eight semiconductors. Any check of this hybrid's levels against measurement, here or in the notes, used r²SCAN's step from the supercell's highest filled level to the valence-band top. None was repeated with the hybrid's own step, which is used here. That step is calculated in our DFT code, and is taken to be the same in VASP."}, "notes": ["Charges from +1 to −1 were calculated, in a supercell of 120 atoms whose images lie 10.3 Å apart. There, at one mean-value k-point, away from Γ, VASP relaxed ten defect structures with PBEsol, and then, with r²SCAN, the best at each charge that the defect held. A relaxation stops, often at its first step in the second functional, once it is predicted to gain under 4 meV more in the first or 8 meV in the second, and that gain is counted. One that runs out of steps may have up to 50 meV left. The size correction (after Kumagai and Oba) uses a static permittivity of 9.4 to 14.5 by axis.", "Only its likeliest places were calculated, so a lower one may have been missed. Only the nearest neighbours are listed, so longer bonds may be left out.", "The remaining notes are on the crystal's structure and ground state.", "The gap in r²SCAN is typically 20 to 30% too narrow, by our tests."], "structure": {"cell": {"a": 10.881, "b": 9.429, "c": 7.413}, "sites": [["Mg", "8d", 0.1523, 0, 0], ["Mg", "8f", 0, 0.221, 0.4893], ["B", "8e", 0.25, 0.0941, 0.25], ["B", "8f", 0, 0.0883, 0.2242], ["B", "16g", 0.1278, 0.1592, 0.7448], ["C", "8e", 0.25, 0.4267, 0.25], ["C", "8f", 0, 0.0795, 0.7696], ["C", "16g", 0.1245, 0.1746, 0.2238]], "relaxed_in": "r²SCAN", "starting_structure": "a calculated one from the Materials Project"}, "values": {"host_band_gap_eV": 1.98, "stable_charges": [1, -1], "transition_levels": [{"charges": "+1/-1", "above_valence_band_eV": 1.31, "below_conduction_band_eV": 0.67}]}, "ground_state": {"method": "r²SCAN", "program": "our DFT code", "energy_above_hull_meV_per_atom": 0, "magnetic_order": "none"}, "notes_on_the_results": {"notes": ["VASP then ran DD-RSH-CAM on three of the defect's structures and on the perfect cell, with the atoms held. Those are the states that were stable in r²SCAN or might become so, and the hybrid hasn't tested any other charge. The valence-band top is the perfect cell's highest level, moved by DD-RSH-CAM's own step from its k-point to the true top, and the gap of 2.0 eV is DD-RSH-CAM's by our DFT code. The step from the perfect cell's highest filled level to the valence-band top is 0.10 eV, by two DD-RSH-CAM runs in our DFT code on r²SCAN's structures: the perfect supercell at its one k-point, and the crystal's own cell on a k-mesh. Having only one k-point shifts that level, usually downwards through the exact exchange, and counting the step from it cancels that error. DD-RSH-CAM's share of exact exchange falls from 100% at short range to 12% at long range, which is the inverse of the crystal's electronic permittivity, and is half way between at 0.4 Å.", "As the Fermi level rises through the gap, the defect's charge goes from +1 to −1. (+1/−1) lies 1.31 eV above the valence-band top and 0.67 eV below the conduction-band bottom. It takes more than one electron at once (negative U), and there the charge 0 lies 0.61 eV higher by a hydrogen-like estimate.", "Counting from the valence-band top, the study from r²SCAN's energies, in HSE06's gap of 1.9 eV, has (+1/−1) at 1.32 eV. That puts (+1/−1) 0.57 eV below HSE06's conduction-band bottom.", "At a charge of +1, it has 1 C at 1.14 Å. At a charge of −1, it has 1 B at 1.29 Å and 1 Mg at 1.80 Å."]}, "run_times": {"this_property": ["Our DFT code, r²SCAN DFPT permittivity and Born charges with their ground state (40 atoms, 72 k-points, further k-points of its own for the field's response): 77 s on 16 vCPUs (AMD EPYC).", "Our DFT code, RPA@r²SCAN dielectric matrix at one q-point with its ground state (40 atoms, 2 k-points, 1,586 empty bands, 150 eV screening cutoff): 65 s on 16 vCPUs (AMD EPYC).", "Our DFT code, DD-RSH-CAM single point (40 atoms, 48 k-points): 2.9 min on 16 vCPUs (AMD EPYC).", "Our DFT code, DD-RSH-CAM's screened stand-in single point with band energies (40 atoms, 48 k-points, bands at 3 k-points): 2.8 min on 16 vCPUs (AMD EPYC).", "Our DFT code, r²SCAN single point (40 atoms, 32 k-points): 12 s on 4 vCPUs (AMD EPYC).", "Our DFT code, HSE06 single point with band energies (40 atoms, 48 k-points, bands at 3 k-points): 4.1 min on 16 vCPUs (AMD EPYC).", "Our DFT code, r²SCAN single point with band energies (40 atoms, 48 k-points, bands at 4 k-points): 7 s on 16 vCPUs (AMD EPYC).", "Our DFT code, r²SCAN DFPT Γ-point phonons, permittivity and Born charges with their ground state (40 atoms, 72 k-points, further k-points of its own for the field's response): 3.1 min on 16 vCPUs (AMD EPYC).", "pydefect, finite-size charge corrections, 12 runs: 2 to 4 s each on 4 vCPUs, summing to 32 s.", "Our DFT code, DD-RSH-CAM single point of the perfect supercell for the step to the valence-band top (120 atoms, 1 k-point): 48 s on 16 vCPUs (Intel Xeon).", "Our DFT code, DD-RSH-CAM single point with band edges for the step to the valence-band top (40 atoms, 64 k-points): 2.3 min on 16 vCPUs (Intel Xeon).", "Its runs, timed or not, include those on the perfect crystal, and the semilocal search for the defect's structures."]}}